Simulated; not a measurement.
{"formula": "BaPd3Ga", "space_group": "Cm", "property": "relaxed structure and formation energy", "method": {"name": "r²SCAN", "program": "dft", "known_error": "On alloys and other crystals with few anions or none in our tests, it missed measured formation enthalpies by 0.05 eV per atom and volumes by 1.5% on average. Its competing phases and elements may have used any of our builds. Put on one zero, their energies agreed within 0.13 meV per atom in nine of ten, but about one magnetic run in fifty ended in another state."}, "notes": ["A learned potential took the relaxation's first steps, and DFT finished it. No distortion of lower symmetry was looked for, except any that an order of spins or orbitals brings, so the crystal may be unstable against one.", "The hull is built from a list of measured and predicted phases of these elements, in the same method. Most of those were relaxed by a learned potential and then loosely by DFT, which in a few left the potential's cell as it was.", "In our tests the cohesive energies of 22 transition metals missed by 0.4 eV per atom on average, and a compound carries its elements' errors in proportion.", "The states at the Fermi level are averaged over about 0.1 eV.", "A label such as Ba1 counts that element's sites, in the structure's order.", "The formation energy is relative to bcc Ba, fcc Pd (ferromagnetic in r²SCAN, unlike the real metal; the moments lower that metal by about 10 meV per Pd atom) and α-Ga.", "Our list of phases has no other structure of this formula, so none was compared."], "structure": {"cell": {"a": 11.116, "b": 6.067, "c": 7.32, "beta": 123.63}, "sites": [["Ba", "2a", 0, 0, 0], ["Ba", "2a", 0.1248, 0, 0.5822], ["Pd", "2a", 0.4503, 0, 0.9728], ["Pd", "2a", 0.5481, 0, 0.4293], ["Pd", "4b", 0.3, 0.2357, 0.1194], ["Pd", "4b", 0.3791, 0.2209, 0.5636], ["Ga", "2a", 0.618, 0, 0.8312], ["Ga", "2a", 0.7114, 0, 0.2933]], "relaxed_in": "r²SCAN", "before_relaxation": {"source": "a calculated one from the Alexandria database", "space_group": "Cm", "cell": {"a": 11.269, "b": 6.142, "c": 7.388, "beta": 123.77}, "sites": [["Ba", "2a", 0, 0, 0], ["Ba", "2a", 0.1243, 0, 0.5846], ["Pd", "2a", 0.45, 0, 0.9703], ["Pd", "2a", 0.5472, 0, 0.4269], ["Pd", "4b", 0.2995, 0.2362, 0.1177], ["Pd", "4b", 0.3775, 0.2203, 0.561], ["Ga", "2a", 0.6165, 0, 0.8278], ["Ga", "2a", 0.7103, 0, 0.2914]]}}, "values": {"formation_energy_eV_per_atom": -0.604, "energy_above_hull_meV_per_atom": 95, "cohesive_energy_eV_per_atom": 4.04, "band_gap_eV": 0.0, "states_at_fermi_level_per_eV_per_atom": 0.37, "unenhanced_sommerfeld_coefficient_mJ_per_K2_per_mol_of_atoms": 0.88, "density_g_per_cm3": 8.5, "volume_Å3_per_atom": 20.55, "magnetic_order": "none", "dimensions_of_bonding": 3, "is_polar": true, "nearest_neighbours_Å": {"Pd–Ga": 2.48, "Ba–Pd": 3.07}, "neighbours": {"Ba1": "8 Pd at 3.07 to 3.27 Å, 1 Ba at 3.68 Å and 5 Ga (3 at 3.71 and 2 at 3.77 Å)", "Ba2": "11 Pd at 3.13 to 3.68 Å, 2 Ga at 3.56 Å and 1 Ba at 3.68 Å", "Pd1": "2 Ga at 2.53 and 2.59 Å, 5 Pd (2 at 2.82, 1 at 2.89 and 2 at 2.96 Å) and 3 Ba (2 at 3.07 and 1 at 3.13 Å)", "Pd2": "2 Ga at 2.51 and 2.59 Å, 5 Pd (2 at 2.80 and 3 at 2.89 Å) and 2 Ba at 3.18 Å", "Pd3": "2 Ga at 2.53 and 2.56 Å, 4 Pd (1 at 2.80, 1 at 2.82 and 2 at 2.86 Å) and 4 Ba at 3.23 to 3.68 Å [1 more Pd at 3.21 Å]", "Pd4": "2 Ga at 2.48 and 2.63 Å, 4 Pd at 2.68 to 2.96 Å and 3 Ba (1 at 3.15, 1 at 3.18 and 1 at 3.20 Å)", "Ga1": "6 Pd (2 at 2.53, 2 at 2.59 and 2 at 2.63 Å), 1 Ga at 2.94 Å and 5 Ba (2 at 3.56, 1 at 3.71 and 2 at 3.77 Å)", "Ga2": "6 Pd at 2.48 to 2.56 Å"}, "lowest_mixture_of_other_formulas": [{"formula": "BaPd2", "space_group": "Fd-3m", "share_of_atoms": 0.4, "formation_energy_eV_per_atom": -0.648, "structure_is_from": "the Materials Project"}, {"formula": "BaPd3Ga2", "space_group": "Imma", "share_of_atoms": 0.4, "formation_energy_eV_per_atom": -0.776, "structure_is_from": "our own calculations"}, {"formula": "Pd2Ga", "space_group": "Pnma", "share_of_atoms": 0.2, "formation_energy_eV_per_atom": -0.645, "structure_is_from": "the Materials Project"}], "energy_above_that_mixture_meV_per_atom": 95}, "notes_on_the_results": {"notes": ["No lower state came from starting with parallel spins."]}, "run_times": {"relaxation_and_ground_state": ["The learned potential PET-MAD, first guess at the structure, which DFT may not use (10 atoms): 15 s on 4 vCPUs (Intel Xeon).", "r²SCAN single point, 2 runs (10 atoms): 42 s (180 k-points, light settings) and 43 s (45 k-points, spin-polarised) on 4 vCPUs (Intel Xeon).", "r²SCAN single point, 3 runs (10 atoms): from 14 s to 40 s (both of those: 180 k-points, spin-polarised, light settings) on 16 vCPUs, summing to 82 s.", "r²SCAN relaxation (10 atoms, 180 k-points, 7 steps): 16 s on 16 vCPUs (AMD EPYC).", "r²SCAN single point with band energies (10 atoms, 240 k-points, bands at 334 k-points): 35 s on 16 vCPUs (AMD EPYC).", "Together these used 42 vCPU-minutes."]}}